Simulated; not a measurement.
{"series": "A film of tetragonal (P4mm) KNbO₃ (001), 17 cation planes thick, at the polar bulk's lattice, between TiC(001) electrodes", "what_changes": "the film's endings", "about": "These values are gathered from the members' own records, and the series may have further members that aren't given here. A pair of members is compared in the methods that have both. The methods disagree on it if two put it in opposite orders, each by more than any stated margin, and it's otherwise too close to tell if one is within that margin. Signs are counted likewise. A percentage is null where the mean size is within the margin. Agreement between methods doesn't show that they're right.", "quantities": [{"quantity": "the electron barrier at the top electrode, with the polarisation pointing towards it, with HSE06's band edges, in eV", "methods_and_checks": ["Each is a shorted, periodic stack at 0 K, relaxed in r²SCAN+rVV10 in VASP from one domain, with interfaces that the learned potential PET-MAD proposed. The other methods are single points on that structure. The electrodes are strained onto the film, by amounts and in cells that can differ between members. An alloy is one ordered arrangement. A stack with an electrode of pure Fe, Co or Ni has collinear spin, and any other has no spin, even if it's magnetic. A barrier is the distance from the Fermi level to the film's band edge, extrapolated to its outermost cations along the straight line of the electrostatic potential at its middle's atoms, whose slope is the field. In a polar (001) fluorite that line is fitted with a tail from each face, which falls to 31% a plane, so its field is the one that the middle would have without the faces' distortions. The values with HSE06's edges are r²SCAN+rVV10's, moved by HSE06's shift of the edge in the film's bulk, so for one bulk their changes are r²SCAN+rVV10's own. These ideal interfaces miss our marks against measured ones, which are rough, oxidised and full of defects. Our 52 barriers with HSE06's edges are a mean of 0.6 eV (28%) off, counting three that we couldn't calculate as wholly wrong, and their changes between electrodes 0.47 eV (94%), with 71% of signs right. In GaN the Fermi level always came out too near the valence band, by up to 1.2 eV. In our own tests, HSE06 in the whole stack differed from its edges alone by a mean of 0.15 eV, and by up to 0.7 (25%). An electrode twice as thick moved two stacks' barriers by up to 0.07 eV (3%), and Quantum ESPRESSO matched VASP's PBEsol barriers to a mean of 0.01 eV (under 1%). Faces of nearly the same energy can have very different barriers, and the search can miss a lower one. Between HfO₂, Hf₀.₅Zr₀.₅O₂ and ZrO₂ on one electrode, beyond the usual shift between those films, 30% of the barriers differed by over 0.25 eV (14% of their mean), and the worst by 2.5 eV, which can reverse the change on switching. So such a difference may come from the face that was found, and not from the film or electrode."]}, {"quantity": "the electron barrier at the top electrode, with the polarisation pointing towards it, in eV", "methods_and_checks": ["Each is a shorted, periodic stack at 0 K, relaxed in r²SCAN+rVV10 in VASP from one domain, with interfaces that the learned potential PET-MAD proposed. The other methods are single points on that structure. The electrodes are strained onto the film, by amounts and in cells that can differ between members. An alloy is one ordered arrangement. A stack with an electrode of pure Fe, Co or Ni has collinear spin, and any other has no spin, even if it's magnetic. A barrier is the distance from the Fermi level to the film's band edge, extrapolated to its outermost cations along the straight line of the electrostatic potential at its middle's atoms, whose slope is the field. In a polar (001) fluorite that line is fitted with a tail from each face, which falls to 31% a plane, so its field is the one that the middle would have without the faces' distortions. These ideal interfaces miss our marks against measured ones, which are rough, oxidised and full of defects. Our 52 barriers with HSE06's edges are a mean of 0.6 eV (28%) off, counting three that we couldn't calculate as wholly wrong, and their changes between electrodes 0.47 eV (94%), with 71% of signs right. In GaN the Fermi level always came out too near the valence band, by up to 1.2 eV. In our own tests, HSE06 in the whole stack differed from its edges alone by a mean of 0.15 eV, and by up to 0.7 (25%). An electrode twice as thick moved two stacks' barriers by up to 0.07 eV (3%), and Quantum ESPRESSO matched VASP's PBEsol barriers to a mean of 0.01 eV (under 1%). Faces of nearly the same energy can have very different barriers, and the search can miss a lower one. Between HfO₂, Hf₀.₅Zr₀.₅O₂ and ZrO₂ on one electrode, beyond the usual shift between those films, 30% of the barriers differed by over 0.25 eV (14% of their mean), and the worst by 2.5 eV, which can reverse the change on switching. So such a difference may come from the face that was found, and not from the film or electrode."]}, {"quantity": "the electron barrier at the top electrode, with the polarisation pointing away from it, with HSE06's band edges, in eV", "methods_and_checks": ["Each is a shorted, periodic stack at 0 K, relaxed in r²SCAN+rVV10 in VASP from one domain, with interfaces that the learned potential PET-MAD proposed. The other methods are single points on that structure. The electrodes are strained onto the film, by amounts and in cells that can differ between members. An alloy is one ordered arrangement. A stack with an electrode of pure Fe, Co or Ni has collinear spin, and any other has no spin, even if it's magnetic. A barrier is the distance from the Fermi level to the film's band edge, extrapolated to its outermost cations along the straight line of the electrostatic potential at its middle's atoms, whose slope is the field. In a polar (001) fluorite that line is fitted with a tail from each face, which falls to 31% a plane, so its field is the one that the middle would have without the faces' distortions. The values with HSE06's edges are r²SCAN+rVV10's, moved by HSE06's shift of the edge in the film's bulk, so for one bulk their changes are r²SCAN+rVV10's own. These ideal interfaces miss our marks against measured ones, which are rough, oxidised and full of defects. Our 52 barriers with HSE06's edges are a mean of 0.6 eV (28%) off, counting three that we couldn't calculate as wholly wrong, and their changes between electrodes 0.47 eV (94%), with 71% of signs right. In GaN the Fermi level always came out too near the valence band, by up to 1.2 eV. In our own tests, HSE06 in the whole stack differed from its edges alone by a mean of 0.15 eV, and by up to 0.7 (25%). An electrode twice as thick moved two stacks' barriers by up to 0.07 eV (3%), and Quantum ESPRESSO matched VASP's PBEsol barriers to a mean of 0.01 eV (under 1%). Faces of nearly the same energy can have very different barriers, and the search can miss a lower one. Between HfO₂, Hf₀.₅Zr₀.₅O₂ and ZrO₂ on one electrode, beyond the usual shift between those films, 30% of the barriers differed by over 0.25 eV (14% of their mean), and the worst by 2.5 eV, which can reverse the change on switching. So such a difference may come from the face that was found, and not from the film or electrode."]}, {"quantity": "the electron barrier at the top electrode, with the polarisation pointing away from it, in eV", "methods_and_checks": ["Each is a shorted, periodic stack at 0 K, relaxed in r²SCAN+rVV10 in VASP from one domain, with interfaces that the learned potential PET-MAD proposed. The other methods are single points on that structure. The electrodes are strained onto the film, by amounts and in cells that can differ between members. An alloy is one ordered arrangement. A stack with an electrode of pure Fe, Co or Ni has collinear spin, and any other has no spin, even if it's magnetic. A barrier is the distance from the Fermi level to the film's band edge, extrapolated to its outermost cations along the straight line of the electrostatic potential at its middle's atoms, whose slope is the field. In a polar (001) fluorite that line is fitted with a tail from each face, which falls to 31% a plane, so its field is the one that the middle would have without the faces' distortions. These ideal interfaces miss our marks against measured ones, which are rough, oxidised and full of defects. Our 52 barriers with HSE06's edges are a mean of 0.6 eV (28%) off, counting three that we couldn't calculate as wholly wrong, and their changes between electrodes 0.47 eV (94%), with 71% of signs right. In GaN the Fermi level always came out too near the valence band, by up to 1.2 eV. In our own tests, HSE06 in the whole stack differed from its edges alone by a mean of 0.15 eV, and by up to 0.7 (25%). An electrode twice as thick moved two stacks' barriers by up to 0.07 eV (3%), and Quantum ESPRESSO matched VASP's PBEsol barriers to a mean of 0.01 eV (under 1%). Faces of nearly the same energy can have very different barriers, and the search can miss a lower one. Between HfO₂, Hf₀.₅Zr₀.₅O₂ and ZrO₂ on one electrode, beyond the usual shift between those films, 30% of the barriers differed by over 0.25 eV (14% of their mean), and the worst by 2.5 eV, which can reverse the change on switching. So such a difference may come from the face that was found, and not from the film or electrode."]}, {"quantity": "the upward polarisation in the film's middle, as a share of the bulk's at the same strain, after relaxing from the upward state", "methods_and_checks": ["Each is a shorted, periodic stack at 0 K, relaxed in r²SCAN+rVV10 in VASP from one domain, with interfaces that the learned potential PET-MAD proposed. The other methods are single points on that structure. The electrodes are strained onto the film, by amounts and in cells that can differ between members. An alloy is one ordered arrangement. A stack with an electrode of pure Fe, Co or Ni has collinear spin, and any other has no spin, even if it's magnetic. The barriers' changes on switching also miss our mark. Eight are a mean of 0.7 eV (130%) from measured ones, which is worse than guessing no change. SrRuO₃'s screening length on BaTiO₃ is 2.1 and 3.4 times two measured ones. An electrode twice as thick moved two stacks' changes by 0.05 eV (14 and 10%). Faces of nearly the same energy can have very different barriers, and the search can miss a lower one. Between HfO₂, Hf₀.₅Zr₀.₅O₂ and ZrO₂ on one electrode, beyond the usual shift between those films, 30% of the barriers differed by over 0.25 eV (14% of their mean), and the worst by 2.5 eV, which can reverse the change on switching. So such a difference may come from the face that was found, and not from the film or electrode."], "members": [{"member": "ending in KO", "note": "It has doubts on the k-mesh. ", "r²SCAN+rVV10": 0.47}, {"member": "ending in NbO₂", "note": "It has doubts on the k-mesh. ", "r²SCAN+rVV10": 0.8}]}, {"quantity": "the top electrode's electron barrier with the polarisation pointing away from it, less that with it pointing towards it, in eV", "methods_and_checks": ["Each is a shorted, periodic stack at 0 K, relaxed in r²SCAN+rVV10 in VASP from one domain, with interfaces that the learned potential PET-MAD proposed. The other methods are single points on that structure. The electrodes are strained onto the film, by amounts and in cells that can differ between members. An alloy is one ordered arrangement. A stack with an electrode of pure Fe, Co or Ni has collinear spin, and any other has no spin, even if it's magnetic. A barrier is the distance from the Fermi level to the film's band edge, extrapolated to its outermost cations along the straight line of the electrostatic potential at its middle's atoms, whose slope is the field. In a polar (001) fluorite that line is fitted with a tail from each face, which falls to 31% a plane, so its field is the one that the middle would have without the faces' distortions. A cubic electrode on a perovskite starts from one registry in both polarities, and otherwise each polarity has its own lowest interfaces. A change in their bonding can outweigh the imperfect screening, and reverse the sign. The barriers' changes on switching also miss our mark. Eight are a mean of 0.7 eV (130%) from measured ones, which is worse than guessing no change. SrRuO₃'s screening length on BaTiO₃ is 2.1 and 3.4 times two measured ones. An electrode twice as thick moved two stacks' changes by 0.05 eV (14 and 10%). Faces of nearly the same energy can have very different barriers, and the search can miss a lower one. Between HfO₂, Hf₀.₅Zr₀.₅O₂ and ZrO₂ on one electrode, beyond the usual shift between those films, 30% of the barriers differed by over 0.25 eV (14% of their mean), and the worst by 2.5 eV, which can reverse the change on switching. So such a difference may come from the face that was found, and not from the film or electrode."]}, {"quantity": "the top electrode's effective screening length, in Å", "methods_and_checks": ["Each is a shorted, periodic stack at 0 K, relaxed in r²SCAN+rVV10 in VASP from one domain, with interfaces that the learned potential PET-MAD proposed. The other methods are single points on that structure. The electrodes are strained onto the film, by amounts and in cells that can differ between members. An alloy is one ordered arrangement. A stack with an electrode of pure Fe, Co or Ni has collinear spin, and any other has no spin, even if it's magnetic. A barrier is the distance from the Fermi level to the film's band edge, extrapolated to its outermost cations along the straight line of the electrostatic potential at its middle's atoms, whose slope is the field. In a polar (001) fluorite that line is fitted with a tail from each face, which falls to 31% a plane, so its field is the one that the middle would have without the faces' distortions. The effective screening length is ε₀ times the barrier's change on switching, over the displacement field's. A cubic electrode on a perovskite starts from one registry in both polarities, and otherwise each polarity has its own lowest interfaces. A change in their bonding can outweigh the imperfect screening, and reverse the sign. The barriers' changes on switching also miss our mark. Eight are a mean of 0.7 eV (130%) from measured ones, which is worse than guessing no change. SrRuO₃'s screening length on BaTiO₃ is 2.1 and 3.4 times two measured ones. An electrode twice as thick moved two stacks' changes by 0.05 eV (14 and 10%). Faces of nearly the same energy can have very different barriers, and the search can miss a lower one. Between HfO₂, Hf₀.₅Zr₀.₅O₂ and ZrO₂ on one electrode, beyond the usual shift between those films, 30% of the barriers differed by over 0.25 eV (14% of their mean), and the worst by 2.5 eV, which can reverse the change on switching. So such a difference may come from the face that was found, and not from the film or electrode."]}, {"quantity": "the field along the polarisation, in MV/cm", "methods_and_checks": ["Each is a shorted, periodic stack at 0 K, relaxed in r²SCAN+rVV10 in VASP from one domain, with interfaces that the learned potential PET-MAD proposed. The other methods are single points on that structure. The electrodes are strained onto the film, by amounts and in cells that can differ between members. An alloy is one ordered arrangement. A stack with an electrode of pure Fe, Co or Ni has collinear spin, and any other has no spin, even if it's magnetic. A barrier is the distance from the Fermi level to the film's band edge, extrapolated to its outermost cations along the straight line of the electrostatic potential at its middle's atoms, whose slope is the field. In a polar (001) fluorite that line is fitted with a tail from each face, which falls to 31% a plane, so its field is the one that the middle would have without the faces' distortions. A cubic electrode on a perovskite starts from one registry in both polarities, and otherwise each polarity has its own lowest interfaces. A change in their bonding can outweigh the imperfect screening, and reverse the sign. The barriers' changes on switching also miss our mark. Eight are a mean of 0.7 eV (130%) from measured ones, which is worse than guessing no change. SrRuO₃'s screening length on BaTiO₃ is 2.1 and 3.4 times two measured ones. An electrode twice as thick moved two stacks' changes by 0.05 eV (14 and 10%). Faces of nearly the same energy can have very different barriers, and the search can miss a lower one. Between HfO₂, Hf₀.₅Zr₀.₅O₂ and ZrO₂ on one electrode, beyond the usual shift between those films, 30% of the barriers differed by over 0.25 eV (14% of their mean), and the worst by 2.5 eV, which can reverse the change on switching. So such a difference may come from the face that was found, and not from the film or electrode."]}]}